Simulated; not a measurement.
{"formula": "CaY2Zn", "space_group": "P4/mmm", "property": "magnetic ground state among collinear orders", "method": {"name": "r²SCAN", "program": "dft", "known_error": "On metals with no moment on V to Ni or in an f shell in our tests, it told rightly whether a magnet has a net moment or is an antiferromagnet in 4 of 7, gave moments to 7 of 18 that have no magnetic order, and made weak magnets' moments several times too large. Its competing phases and elements may have used any of our builds. Put on one zero, their energies agreed within 0.13 meV per atom in nine of ten, but about one magnetic run in fifty ended in another state."}, "notes": ["The moments are spins alone, and a site's is that within a sphere whose radius is about 0.4 of its atom's shortest bond."], "caution": "Some of these results are doubtful; see the notes after them.", "values": {"magnetic_order": "antiferromagnetic", "kind_of_order_is_decided_in_this_method": true, "net_moment_μB_per_formula_unit": 0.0, "site_moments_μB": {"Y": [0.15, -0.15]}, "list_of_orders": [{"order": "weak moments", "energy_meV_per_magnetic_atom": -11.2}, {"order": "no moments", "energy_meV_per_magnetic_atom": 0}]}, "structure": {"cell": {"a": 3.619, "c": 9.247}, "sites": [["Ca", "1a", 0, 0, 0], ["Y", "2h", 0.5, 0.5, 0.3188], ["Zn", "1b", 0, 0, 0.5]], "relaxed_in": "r²SCAN", "starting_structure": "a calculated one from the Alexandria database"}, "ground_state": {"method": "r²SCAN", "program": "dft", "energy_above_hull_meV_per_atom": 72}, "notes_on_the_results": {"notes": ["By their coarse meshes of k-points, the list's energies can be several meV off.", "Spins are parallel out to 3.35 Å, and opposed in all of the Y–Y pairs at 3.62 Å and in all at 4.93 Å. Only some starts reach its moments, and DFT often gives such a metal moments that the real one lacks, so this one's may not be real.", "This is the lowest state found from eight collinear starts. The list's distances and energies, per Y, are from rougher runs with fewer k-points, on the structure relaxed from parallel spins. With the two compared states relaxed and with the full k-points, this state lies 11.7 meV per Y below the state without moments."]}}